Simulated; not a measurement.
{"film": "NiSi2", "face": "NiSi₂(111)", "precursor": "NiCp2", "co_reactants": ["SiH4"], "abbreviations": {"CpH": "cyclopentadiene, C5H6", "Cp": "cyclopentadienyl, C5H5"}, "about": "A calculated cycle of thermal atomic layer deposition (ALD), in growth on one face of the film itself, so it says nothing of nucleation on another material. Its values are calculated, and use a measurement only where they say so. The precursor and the process may never have been tried, and volatility wasn't calculated. * marks an adsorbed species, (g) a gas and (s) a solid. Formulas show which atoms are joined, and no multiple bonds.", "caveat": "In rev-vdW-DF2's tests of this slab with Cl, CO and an adatom, a finer k-mesh than the energies' moved an energy of adsorption by up to 0.02 eV (2.5%), a wider cell (where the site was the same) by 0.009 eV (1.1%), and more held layers by 0.01 eV (1.2%), where the percentages are of those energies' mean size.", "series": ["Thermal ALD on NiSi₂(111) with SiH4, in which the metal's precursor changes", "Thermal ALD on NiSi₂(111) from NiCp2, in which the co-reactant changes", "Thermal ALD from NiCp2 and SiH4, in which the film or its face changes"], "conditions": "NiCp2 at 10 Pa for 2 s, then SiH4 at 100 Pa for 10 s, each followed by 5 s in vacuum.", "method": {"slab": "The slab was cut from the crystal at rev-vdW-DF2's lattice (a = 5.437 Å), and is 10.9 Å thick, with its lowest 50% of atoms held and Si outermost. In rev-vdW-DF2 it had the lowest surface energy of 18 endings of 9 low-index faces that aren't polar, each in its smallest cell, at chemical potentials midway between those of the film's equilibria with its two neighbouring solids.", "dft": "Plane-wave PAW DFT in our DFT code. Each adsorbed fragment and each step was calculated alone on a slab about 11 to 14 Å wide. Learned potentials proposed poses and paths, and rev-vdW-DF2 gave the structures and the adsorbates' harmonic vibrations. r²SCAN+rVV10, optB88-vdW and RPBE are single points on those. optB88-vdW is close kin to rev-vdW-DF2, so their agreement shows little. RPBE has no dispersion, and can leave a molecule unbound on those structures, which acts as a false barrier to its landing, so its kinetics means little for bulky precursors.", "network": "The steps were listed by rule: the loss of each ligand, the scissions of small fragments, chosen transfers of H and of ligands, and the ways to volatile products. A step outside that list may be faster. A metal complex or silane that any of our cycles doses is taken only in the pose in which it lands, even where a step makes it on the face. Some have a form that is lower by 0.2 to about 2 eV, so such a step can be far too slow. A larger ligand breaks down only by the one or two routes that a rough search with the learned potential PET-MAD found easiest, and takes H in one order. That choice matters: for one Ru precursor, adding other cycles' carbon fragments cut the growth 7 to 600 times, and the precursor's own deposition thousands of times.", "rates": "Harmonic transition-state theory, on the adsorbates' own modes less a saddle's lowest, with those under 50 cm⁻¹ raised to that, and ideal gases with their full entropy. There's no tunnelling, and equivalent paths count once. Diffusion and a molecule's landing in its adsorbed state are assumed to have no barrier. An atom joins or leaves a solid, with no barrier, as a bare adatom. On a flat face a lone one usually lies well above the solid, so the last ligand may leave more easily at a real step or island. A metal atom can also do so with one of the face's O, as at a kink, and in a further run with one halogen. Either can give etching, which may or may not be real. Where DFT's layers of a compound film's own elements, or of Al or Zn, gather into islands, atoms also pass straight between those and the solids, which can speed etching as well as growth, though a step's values are a lone adatom's. Other atoms first have to leave theirs.", "simulation": "Our own mean-field rate equations, with 15 sites a nm² and nothing fitted to measurements, ran from the clean face for up to 100 cycles. Residues can go on building up for thousands, so even a growth that isn't marked as still changing may later fall, or stop. By-products never return, one with a metal, Si or B but no C or H leaves no faster than its vapour pressure in that functional allows (where it isn't also a reactant, and the calculated solids and 100 Pa of O2 can make it up; RPBE's is often many powers of ten above the others', and can give false etching), and the face keeps its structure. In a cycle, residues stay on top and block the face, and a solid that their chemical potentials favour is only noted. The precursor was also run by itself, on the steps that all its cycles on this face share, and once more with its metal's carbides, nitrides, oxides and phosphides free to grow and one atomic layer of the film within reach. Any carbon of its own can also become graphite, with no barrier, in a third such run, and in no other. In those three its own O, and its N except on a nitride, are crowded as its other fragments are. No other solid has a surface of its own, so the model can miss the growth of an oxide that ends a real window. The cycles ended sooner only where they repeated exactly, or were very slow to integrate. Any others are marked as still changing if their deposit varied by over 5% plus 0.005 atoms a nm² in the last 30, unless they swing. A swing's mean can depend on the time steps. The metal and each calculated compound of the film's two elements can grow, with no barrier to nucleation or to mixing, though a bare metal atom reaches a compound only through its pure solid, and one atomic layer of the earlier film can react in each cycle, or in the whole of a reactant's run by itself. Many windows rest on that depth. Si or B that nothing takes up stays adsorbed, so its dose limits itself by assumption. Bare foreign adatoms that are under 1e-20 a site name no solid, unless the face also holds islands of them, or bare carbon chains.", "crowding": "A fragment's binding weakens as in DFT's layers of it, or of one with the same two or more atoms other than H, and steeply beyond the densest, which a small cell can make too sharp for a large ligand. Any other, and NH3, is raised by the layer's spreading pressure times its van der Waals footprint, and if it's volatile by at most its binding. Any attraction in DFT's layers is left out, unless single atoms gather into islands. A gas with a calculated vapour pressure counts as volatile above 1e-4 Pa, a sharp switch that can itself start or stop the growth. Only this cycle's own layers lend their curves, so another cycle on this face may crowd the same fragment differently. A molecule that may lie on top of the layer takes almost no room, so one that evaporates slowly can pile up past a layer. A metal complex's saddle is raised as its reactants are, and any other by the mean of its two sides. There are no hydrogen bonds between unlike species, so NH3 and H2O are hindered too much. In 5678 of our rev-vdW-DF2 calculations of a fragment or a saddle in a layer of another, made after this rule was chosen, the mean rise was 0.52 eV, and 0.80 eV by this rule, whose mean error was 0.50 eV (77% of the rises' mean size). 40% of those layers were of O, CO, Cl or F, and 75% on pure metals. A full layer can jam, since a step's products need their whole size in it, which can give a false lack of growth. Growth can be very sensitive to those sizes: making one residue 7% smaller cut one cycle's a hundredfold, and giving fragments that differ only in H their own sizes, in place of one, moved some onsets by over 200 K, in several functionals alike. The model also assumes that H crowds only H, that bare metal atoms crowd only each other, that a co-reactant's own O, N, halogen, Si, B, Al or Zn species crowd only each other (but for O beside a halide or oxide precursor), and that all the rest crowd each other. In DFT's layers those groups do crowd each other. The assumption stands in for a real layer's defects and for reactions on top of it, so the groups' amounts can add up to more than a real face holds. One further run has a single group. Where a layer was calculated in two cells, and its lone fragment binds more strongly in the wider one than in the narrower, that gain is left out, as is any smaller repulsion."}, "checks_against_measurements": ["This model missed our pass mark against published processes (70% of each outcome right, and temperatures within 50 K, better than guessing their median and 75% in order). So did an earlier version, whose cases guided its changes. It ran at its own doses, on flat faces, and is fitted to no case, but wasn't built blind to any. Growth counted, self-limited or not, at any temperature that the paper tried, unless one foreign solid stayed favoured. The figures are rev-vdW-DF2's. Its new cases are too few for a pass. Of 6 processes that grew the metal, it grew it in 3, but all of those are just old cases with one more dose. In 6 that grew an oxide or a nitride, it grew no metal, but nothing else either. For 7 precursors, its temperatures of decomposition were a mean 219 K from the published ones (42% of the absolute temperature; +162 K with its sign), or 120 K (23%; +40 K) if their carbon can become graphite, against 85 K for guessing their median. Many of the published ones are only upper bounds, and one is disputed. On the old cases, which are no test of the changes, it grew the metal in 19 of the 24 that did (RPBE in 4, and rev-vdW-DF2 in 2 if every adsorbate crowds every other), and wrongly in 3 of the 11 that didn't. It was off by 78 K (16%; +58 K) in 18 lowest reported temperatures of growth, against 47 K for guessing, and by 267 K (50%; +255 K) in 8 of decomposition, or 126 K (24%; +37 K) with graphite, against 86 K. Temperatures outside 50 to 650 °C count as those ends, and without graphite 9 of the 15 precursors didn't decompose below 650 °C. Most of the processes that grew the metal burn the ligands of Ru, Rh or Ir, and none confirms the model's growth from a chloride, or of a silicide or an aluminide.", "Against the tabulated enthalpies of 26 whole reactions of 12 precursors (halides, carbonyls and RuO₄), for each molecule of precursor, the mean absolute error was 1.57 eV (47% of the mean size) in rev-vdW-DF2, 1.59 (47%) in r²SCAN+rVV10, 1.94 (57%) in optB88-vdW and 1.76 (52%) in RPBE. Every one was too far uphill in every method, so the methods' spread doesn't show this error. VASP repeated three of them in all but RPBE, and was a further 0.05 to 0.36 eV uphill (2% to 13% of the error). In rev-vdW-DF2, 93 differences between them of over 0.3 eV (5.1 on average) were 15% off, and 95% had the right sign. So rev-vdW-DF2 missed our pass mark (0.5 eV and 15%). For 3 that burn two precursors' ligands, the mean absolute error was 5.53 eV (8.9% of the mean size) in rev-vdW-DF2, 4.46 (7.1%) in r²SCAN+rVV10, 5.67 (9.1%) in optB88-vdW and 4.88 (7.8%) in RPBE. So rev-vdW-DF2 missed our pass mark (the same).", "Against 15 barriers of small molecules on Ru, Rh, Ir and NiAl, derived from measurements (three are those of functionals that match molecular beams, one of them RPBE), the mean absolute error was 0.41 eV (46% of the mean size) in rev-vdW-DF2, 0.50 (55%) in r²SCAN+rVV10, 0.35 (39%) in optB88-vdW and 0.16 (18%) in RPBE. On average rev-vdW-DF2 put the 7 from the gas 0.56 eV (77%) too low, the 5 splittings on the surface 0.29 eV (31%) too low and the 3 recombinations 0.28 eV (22%) too high. In rev-vdW-DF2, 29 differences between them of over 0.2 eV (0.87 on average) were 58% off, and 86% had the right sign. So rev-vdW-DF2 missed our pass mark (0.2 eV and 25%, with differences under 50% off and 85% right in sign). RPBE met it. Trends between faces are barely tested. No measured case had a halogen, a precursor or a large ligand, or was on Mo or a silicide.", "Against 9 binding energies of H, O and small molecules on Ru, Rh and Ir, derived from measurements, the mean absolute error was 0.33 eV (29% of the mean size) in rev-vdW-DF2, 0.49 (43%) in r²SCAN+rVV10, 0.33 (29%) in optB88-vdW and 0.29 (25%) in RPBE. In rev-vdW-DF2, all of them were too strong. RPBE's error is mostly that of NH₃ and two alkanes, which it binds too weakly or not at all. In rev-vdW-DF2, 7 differences between them of over 0.2 eV (0.61 on average) were 25% off, and 100% had the right sign. So rev-vdW-DF2 missed our pass mark (0.2 eV and 25%, with differences under 50% off and 85% right in sign). Trends between faces are barely tested. No measured case had a halogen, a precursor or a large ligand, or was on Mo or a compound."], "this_network": {"fragments": 52, "steps": {"with a saddle": 66, "with no saddle on their lowest proposed path": 2, "with an estimated top": 1}, "layers": 12}, "how_steps_are_given": "Each functional's list is the reaction energy and the barrier (electronic, in eV), and log10 of the rate constant per second at 200, 300 and 400 °C. All are for the bare face, and count from reactants that lie apart, so crowding changes them. A rate is the constant times each reactant's coverage, and a landing's is for one site at its dose's pressure. The bonds and the prefactor are rev-vdW-DF2's, and the prefactor goes with the electronic barrier at 300 °C. The lists of fastest steps rank only scissions, chosen transfers and desorption, and not additions or most other reverse steps, which may be faster.", "cycle": {"simulation": "rev-vdW-DF2's at 300 °C", "outcome": "self-limited growth, off the film's composition", "its last cycle's balance for each Ni atom, to two figures, without traces but with side reactions, which an endless supply of gas can make huge": "NiCp2(g) + 0.58 SiH4(g) → 0.044 Ni3Si2(s) + 0.37 Ni2Si(s) + 0.12 NiSi(s) + 2 CpH(g) + 0.17 H2(g)", "route": "One closed route along that cycle's net flows, for one unit of Ni2Si. Others run beside it, so its net reaction needn't be the balance.", "net": {"reaction": "2 NiCp2(g) + SiH4(g) → Ni2Si(s) + 4 CpH(g)", "electronic energy, and free energy at 200, 300 and 400 °C with each gas at 1 bar, in eV": {"rev-vdW-DF2": [-3.65, -4.15, -4.3, -4.44], "r²SCAN+rVV10": [-2.86, -3.36, -3.51, -3.65], "optB88-vdW": [-3.43, -3.93, -4.08, -4.22], "RPBE": [-3.46, -3.96, -4.11, -4.25]}, "agreement": "The functionals agree on the sign at 300 °C, where they differ by up to 0.79 eV, or 20% of its mean size.", "by_other_methods": {"about": "Enthalpy at 298 K, partly from measurement. The gases and the solid's free atoms are in each method, in Gaussians, with rev-vdW-DF2's vibrations. The atoms condense by their elements' measured enthalpies of sublimation (CRC Handbook, 2000), and a compound forms from its elements in rev-vdW-DF2. It has no spin–orbit coupling, whose lowering of a heavy atom would put deposition further downhill. No rate or simulation uses it. Against the tabulated enthalpies of 12 reductions of gaseous halides and oxides by H₂, the mean absolute error was 0.46 eV (20% of the mean size) in ωB97M-V, 0.55 (23%) in ωB97M(2) and 0.35 (15%) in CCSD(T). So ωB97M-V missed our pass mark (0.5 eV and 15%). On the 26 reactions by which the slabs' methods were checked, the mean absolute error was 0.72 eV (21% of the mean size) in ωB97M-V, 0.85 (25%) in ωB97M(2) and 0.32 (9.4%) in CCSD(T). On the 3 that burn ligands, the mean absolute error was 1.68 eV (2.7% of the mean size) in ωB97M-V, 1.68 (2.7%) in ωB97M(2) and 0.32 (2.1%) in CCSD(T) (on the 1 that gave a value). No scored case had Rh or Ir. The double hybrid ωB97M(2) can break down on Ni and Co complexes: it gives 4.0 eV for Ni(CO)4 → Ni + 4 CO, over twice CCSD(T)'s 1.9. No scored case had Co.", "enthalpy_at_25_°C_eV": {"CCSD(T)": -2.16, "ωB97M-V": -3.34, "ωB97M(2)": -1.46}}}, "doses": [{"dose": "NiCp2", "sum": "1/2 Ni3Si2(s) + 2 NiCp2(g) → Ni2Si(s) + 3/2 Ni(cyclo[CCHCHCHCH])* + 2 CpH(g) + 1/2 cyclo[CCHCHCHCH]*", "steps": [{"step": "NiCp2(g) → NiCp2*", "times": "2", "rev-vdW-DF2": [-1.22, 0.0, 3.8, 3.7, 3.7], "r²SCAN+rVV10": [-1.02, 0.0, 3.8, 3.7, 3.7], "optB88-vdW": [-1.25, 0.0, 3.8, 3.7, 3.7], "RPBE": [-0.12, 0.0, -1.4, -1.4, -1.4]}, {"step": "NiCp2* → Ni(Cp)* + (Cp)*", "times": "2", "note": "Its top is the highest of several saddles.", "rev-vdW-DF2": [-1.87, 0.63, 6.7, 7.9, 8.7], "r²SCAN+rVV10": [-1.91, 0.54, 7.7, 8.7, 9.4], "optB88-vdW": [-1.89, 0.55, 7.6, 8.6, 9.3], "RPBE": [-1.37, 0.68, 6.2, 7.4, 8.3], "bonds_at_the_saddle": "Ni–C 2.12 Å", "log10_prefactor": 13.4}, {"step": "Ni(Cp)* → Ni* + (Cp)*", "times": "2", "rev-vdW-DF2": [0.28, 0.51, 7.8, 8.8, 9.4], "r²SCAN+rVV10": [0.31, 0.62, 6.7, 7.8, 8.6], "optB88-vdW": [0.23, 0.49, 8.0, 8.9, 9.5], "RPBE": [0.17, 0.51, 7.9, 8.8, 9.4], "bonds_at_the_saddle": "Ni–C 2.39 Å", "log10_prefactor": 13.2}, {"step": "(Cp)* → cyclo[CCHCHCHCH]* + H*", "times": "2", "rev-vdW-DF2": [0.08, 1.33, -0.6, 1.6, 3.2], "r²SCAN+rVV10": [-0.07, 1.25, 0.2, 2.3, 3.7], "optB88-vdW": [0.13, 1.44, -1.8, 0.6, 2.3], "RPBE": [0.25, 1.5, -2.4, 0.1, 1.9], "bonds_at_the_saddle": "C–H 1.75 Å", "log10_prefactor": 13.3}, {"step": "(Cp)* + H* → CpH*", "times": "2", "rev-vdW-DF2": [-0.36, 0.89, 3.7, 5.2, 6.3], "r²SCAN+rVV10": [-0.34, 0.99, 2.6, 4.3, 5.6], "optB88-vdW": [-0.31, 0.96, 2.9, 4.6, 5.8], "RPBE": [-0.25, 0.92, 3.3, 4.9, 6.1], "bonds_at_the_saddle": "C–H 1.33 Å", "log10_prefactor": 13.0}, {"step": "CpH* → CpH(g)", "times": "2", "rev-vdW-DF2": [1.46, 1.46, 3.5, 6.1, 7.8], "r²SCAN+rVV10": [1.65, 1.65, 1.5, 4.4, 6.4], "optB88-vdW": [1.48, 1.48, 3.3, 5.9, 7.7], "RPBE": [0.45, 0.45, 13.0, 13.1, 13.1], "log10_prefactor": 18.9}, {"step": "Ni* + cyclo[CCHCHCHCH]* → Ni(cyclo[CCHCHCHCH])*", "times": "3/2", "note": "Its lowest proposed path had no saddle. Any further barrier is the height of a pose on that path over the lowest one.", "rev-vdW-DF2": [-0.24, 0.4, 9.3, 10.2, 10.8], "r²SCAN+rVV10": [-0.27, 0.51, 8.2, 9.2, 10.0], "optB88-vdW": [-0.29, 0.37, 9.7, 10.4, 11.0], "RPBE": [-0.32, 0.44, 8.9, 9.9, 10.5], "log10_prefactor": 13.7}, {"step": "2 Ni3Si2(s) → 3 Ni2Si(s) + Si*", "times": "1/4", "reaction_energy_eV": {"rev-vdW-DF2": 0.36, "r²SCAN+rVV10": 0.49, "optB88-vdW": 0.22, "RPBE": 0.26}}, {"step": "Ni* → Ni(s)", "times": "1/2", "reaction_energy_eV": {"rev-vdW-DF2": 0.28, "r²SCAN+rVV10": 0.28, "optB88-vdW": 0.23, "RPBE": 0.4}}, {"step": "1/2 Ni(s) + Si* → 1/2 NiSi2(s)", "reaction_energy_eV": {"rev-vdW-DF2": -0.59, "r²SCAN+rVV10": -0.73, "optB88-vdW": -0.47, "RPBE": -0.49}}, {"step": "2/3 NiSi2(s) → 1/3 Ni2Si(s) + Si*", "times": "3/4", "reaction_energy_eV": {"rev-vdW-DF2": 0.22, "r²SCAN+rVV10": 0.38, "optB88-vdW": 0.13, "RPBE": 0.14}}]}, {"dose": "SiH4", "sum": "3/2 Ni(cyclo[CCHCHCHCH])* + 1/2 cyclo[CCHCHCHCH]* + SiH4(g) → 1/2 Ni3Si2(s) + 2 CpH(g)", "steps": [{"step": "Ni(cyclo[CCHCHCHCH])* → Ni* + cyclo[CCHCHCHCH]*", "times": "3/2", "note": "Its lowest proposed path had no saddle. Any further barrier is the height of a pose on that path over the lowest one.", "rev-vdW-DF2": [0.24, 0.64, 6.8, 8.0, 8.9], "r²SCAN+rVV10": [0.27, 0.77, 5.4, 6.9, 7.9], "optB88-vdW": [0.29, 0.66, 6.6, 7.9, 8.8], "RPBE": [0.32, 0.76, 5.5, 7.0, 8.0], "log10_prefactor": 13.6}, {"step": "SiH4(g) → SiH4*", "rev-vdW-DF2": [-0.21, 0.0, 5.2, 5.1, 5.1], "r²SCAN+rVV10": [-0.2, 0.0, 5.2, 5.1, 5.1], "optB88-vdW": [-0.26, 0.0, 5.2, 5.1, 5.1], "RPBE": [0.09, 0.09, 3.0, 3.4, 3.7]}, {"step": "SiH4* → SiH3* + H*", "rev-vdW-DF2": [-0.73, 0.81, 3.7, 5.1, 6.1], "r²SCAN+rVV10": [-0.96, 0.76, 4.3, 5.5, 6.5], "optB88-vdW": [-0.71, 0.89, 2.9, 4.5, 5.5], "RPBE": [-0.6, 0.96, 2.2, 3.8, 5.0], "bonds_at_the_saddle": "Si–H 1.74 Å", "log10_prefactor": 12.3}, {"step": "SiH3* → SiH2* + H*", "rev-vdW-DF2": [0.04, 0.74, 4.7, 6.0, 6.9], "r²SCAN+rVV10": [-0.04, 0.82, 3.8, 5.2, 6.3], "optB88-vdW": [0.12, 0.84, 3.6, 5.1, 6.1], "RPBE": [0.11, 0.83, 3.7, 5.1, 6.2], "bonds_at_the_saddle": "Si–H 1.59 Å", "log10_prefactor": 12.5}, {"step": "SiH2* → SiH* + H*", "rev-vdW-DF2": [-0.1, 0.39, 9.5, 10.1, 10.5], "r²SCAN+rVV10": [-0.14, 0.42, 9.1, 9.8, 10.3], "optB88-vdW": [-0.12, 0.42, 9.2, 9.9, 10.3], "RPBE": [-0.13, 0.37, 9.7, 10.3, 10.7], "bonds_at_the_saddle": "Si–H 1.98 Å", "log10_prefactor": 13.5}, {"step": "SiH* → Si* + H*", "note": "Its lowest proposed path only rose, with no saddle, so the barrier is a lower bound for that path.", "rev-vdW-DF2": [-0.28, 0.14, 11.8, 12.0, 12.2], "r²SCAN+rVV10": [-0.3, 0.19, 11.3, 11.6, 11.8], "optB88-vdW": [-0.32, 0.14, 11.8, 12.0, 12.2], "RPBE": [-0.33, 0.14, 11.8, 12.0, 12.1], "log10_prefactor": 13.2}, {"step": "cyclo[CCHCHCHCH]* + H* → (Cp)*", "times": "2", "rev-vdW-DF2": [-0.08, 1.25, 0.3, 2.6, 4.2], "r²SCAN+rVV10": [0.07, 1.33, -0.5, 1.9, 3.6], "optB88-vdW": [-0.13, 1.31, -0.4, 2.0, 3.7], "RPBE": [-0.25, 1.25, 0.3, 2.5, 4.2], "bonds_at_the_saddle": "C–H 1.75 Å", "log10_prefactor": 13.6}, {"step": "(Cp)* + H* → CpH*", "times": "2", "values": "as above"}, {"step": "CpH* → CpH(g)", "times": "2", "values": "as above"}, {"step": "Ni* → Ni(s)", "times": "3/2", "values": "as above"}, {"step": "1/2 Ni(s) + Si* → 1/2 NiSi2(s)", "times": "3", "values": "as above"}, {"step": "3/4 NiSi2(s) → 1/4 Ni3Si2(s) + Si*", "times": "2", "reaction_energy_eV": {"rev-vdW-DF2": 0.2, "r²SCAN+rVV10": 0.36, "optB88-vdW": 0.12, "RPBE": 0.12}}]}]}, "competing_reactions": {"fastest_steps_of_each_reactant_and_ligand": {"NiCp2*": [{"step": "NiCp2* → NiCp2(g)", "rev-vdW-DF2": [1.22, 1.22, 6.4, 8.5, 10.0], "r²SCAN+rVV10": [1.02, 1.02, 8.5, 10.2, 11.4], "optB88-vdW": [1.25, 1.25, 6.1, 8.3, 9.8], "RPBE": [0.12, 0.12, 13.0, 13.1, 13.1], "log10_prefactor": 19.2}, {"step": "NiCp2* → Ni(Cp)* + (Cp)*", "values": "as above"}, {"step": "NiCp2* + H* → Ni(Cp)* + CpH*", "note": "Its top isn't a converged saddle, but is held where a learned potential's was.", "rev-vdW-DF2": [-2.23, 0.64, 6.7, 7.9, 8.7], "r²SCAN+rVV10": [-2.25, 0.55, 7.5, 8.6, 9.3], "optB88-vdW": [-2.19, 0.62, 6.8, 8.0, 8.8], "RPBE": [-1.62, 0.61, 7.0, 8.1, 8.9], "log10_prefactor": 13.5}], "SiH4*": [{"step": "SiH4* → SiH4(g)", "rev-vdW-DF2": [0.21, 0.21, 12.0, 12.1, 12.2], "r²SCAN+rVV10": [0.2, 0.2, 12.0, 12.2, 12.3], "optB88-vdW": [0.26, 0.26, 11.4, 11.7, 11.9], "RPBE": [-0.09, 0.0, 13.0, 13.1, 13.1], "log10_prefactor": 14.0}, {"step": "SiH4* → SiH3* + H*", "values": "as above"}], "(Cp)*": [{"step": "(Cp)* → cyclo[CCHCHCHCH]* + H*", "values": "as above"}, {"step": "(Cp)* → CHCHCHCHCH*", "rev-vdW-DF2": [0.44, 1.66, -4.8, -1.9, 0.2], "r²SCAN+rVV10": [0.29, 1.63, -4.4, -1.5, 0.5], "optB88-vdW": [0.39, 1.69, -5.1, -2.1, 0.0], "RPBE": [0.52, 1.88, -7.1, -3.8, -1.4], "bonds_at_the_saddle": "C–C 2.45 Å", "log10_prefactor": 12.8}]}, "the_precursor_alone": {"about": "One dose and purge of the precursor on the clean face at 400 °C, in rev-vdW-DF2's simulation.", "gases_given_off_less_taken_up_per_nm2": {"NiCp2(g)": -3.9, "CpH(g)": 3.9, "C2H2(g)": 0.038}, "left_on_each_nm2": {"cyclo[CCHCHCHCH]*": 3.9, "Si*": 0.91}, "one_of_its_routes": "NiSi2(s) + NiCp2(g) → 2 NiSi(s) + CpH(g) + cyclo[CCHCHCHCH]*", "steps": [{"step": "NiCp2(g) → NiCp2*", "values": "as above"}, {"step": "NiCp2* → Ni(Cp)* + (Cp)*", "values": "as above"}, {"step": "Ni(Cp)* → Ni* + (Cp)*", "values": "as above"}, {"step": "(Cp)* → cyclo[CCHCHCHCH]* + H*", "values": "as above"}, {"step": "(Cp)* + H* → CpH*", "values": "as above"}, {"step": "CpH* → CpH(g)", "values": "as above"}, {"step": "Ni* → Ni(s)", "values": "as above"}, {"step": "NiSi2(s) → NiSi(s) + Si*", "times": "2", "reaction_energy_eV": {"rev-vdW-DF2": 0.1, "r²SCAN+rVV10": 0.3, "optB88-vdW": -0.01, "RPBE": 0.04}}, {"step": "1/2 Ni(s) + Si* → 1/2 NiSi2(s)", "times": "2", "values": "as above"}]}, "by_thermodynamics": {"about": "Each reactant's most favourable overall reaction by itself or with the film, whatever its rate, among the calculated solids and this network's gases, by rev-vdW-DF2's free energy at 300 °C.", "NiCp2": {"reaction": "11 NiSi2(s) + NiCp2(g) → 12 NiSi(s) + 10 SiC(s) + 5 H2(g)", "electronic energy, and free energy at 200, 300 and 400 °C with each gas at 1 bar, in eV": {"rev-vdW-DF2": [-9.25, -11.6, -11.86, -12.13], "r²SCAN+rVV10": [-8.64, -10.99, -11.25, -11.52], "optB88-vdW": [-10.28, -12.62, -12.89, -13.16], "RPBE": [-5.39, -7.73, -7.99, -8.26]}, "agreement": "The functionals agree on the sign at 300 °C, where they differ by up to 4.90 eV, or 45% of its mean size."}, "SiH4": {"reaction": "SiH4(g) → Si(s) + 2 H2(g)", "electronic energy, and free energy at 200, 300 and 400 °C with each gas at 1 bar, in eV": {"rev-vdW-DF2": [-0.24, -0.74, -0.84, -0.94], "r²SCAN+rVV10": [-0.18, -0.69, -0.78, -0.88], "optB88-vdW": [-0.2, -0.7, -0.8, -0.9], "RPBE": [0.0, -0.51, -0.6, -0.7]}, "agreement": "The functionals agree on the sign at 300 °C, where they differ by up to 0.24 eV, or 32% of its mean size."}}, "decomposition_in_the_gas": {"method": "Single points in Gaussian bases in our DFT code, on PBE0-D3(BJ) structures, for the single steps that a search with the learned potential OrbMol-v2 found likeliest. Saddles have transition-state theory's rates, and bonds that break without one a ceiling, from rejoining at every collision. The rates are for 10 Pa of the vapour in 100 Pa of N2, and are forward ones alone, so less is lost where the products rejoin. Surfaces, chains and routes of several steps aren't counted, and can be far faster. Against 5 measured rates of silanes' and aluminium alkyls' eliminations at high pressure, the rates were off by a mean factor of 18.1 in ωB97M-V, 19.8 in PBE0-D3(BJ) and 86.0 in r²SCAN-D4. As free-energy barriers, in ωB97M-V, 8 differences between them of over 0.2 eV (0.68 on average) were 29% off, and 100% had the right sign. So ωB97M-V missed our pass mark (tenfold, with differences under 50% off and 85% right in sign). No transition metal's rate was checked, nor the slowing at low pressure. These rates aren't in the simulation.", "NiCp2": {"fastest_at_400_°C": "NiCp2 → NiCp + Cp", "doubts": ["Some of these results are doubtful; see the notes after them."], "log10 of a ceiling on the calculated channels' forward rate per second at 200, 300 and 400 °C": {"ωB97M-V": [-16.3, -10.0, -5.5], "PBE0-D3(BJ)": [-17.3, -10.8, -6.2], "r²SCAN-D4": [-20.6, -13.5, -8.5], "ωB97M(2)": [-19.8, -12.8, -7.9], "CCSD(T)": [-20.6, -13.5, -8.5]}, "notes_on_the_results": {"doubts": ["ωB97M-V's energy of NiCp2 → NiCp + Cp is 38 kJ/mol below CCSD(T)'s 390 (both electronic), so the main value is unsure."]}}, "SiH4": {"fastest_at_400_°C": "SiH4 → SiH2 + H2", "doubts": ["This molecule is one of the check's. At 837 °C and high pressure, ωB97M-V's rate for single molecules is 7.4 times too slow."], "log10 of the calculated channels' forward rate per second at 200, 300 and 400 °C": {"ωB97M-V": [-13.9, -9.4, -6.3], "PBE0-D3(BJ)": [-14.8, -10.2, -6.9], "r²SCAN-D4": [-15.2, -10.5, -7.2], "ωB97M(2)": [-14.9, -10.2, -7.0], "CCSD(T)": [-14.4, -9.8, -6.7]}}}}, "simulated_growth": {"about": "Simulated every 25 °C. Growth is the metal's atoms a nm² in the last cycle, and counts from 0.15. It's unlimited, as in chemical vapour deposition, if it's over 30 or if a dose of the precursor by itself still deposits over a quarter as much after 200 to 1,900 s of it, on the shared steps, which lack any traps or routes that this cycle's add. That deposit may then still be changing, by tenfold or more. What one reactant deposits otherwise is named at about that share, and etching is a net loss of the metal. Such rates assume an endless supply of gas. Self-limited growth needn't be saturated, since the cycle may clear the residues that stop a reactant by itself. A window is where growth is self-limited, the metal's share of the deposit is within 9 at.% of the film's, the precursor doesn't go on depositing with its residues, and no foreign solid is named. One is named only if it's favoured at the end of every dose (in unlimited growth, of the precursor's), among the elements and the incomplete set of compounds, nearly all binary, that were calculated. The face also has to hold over one atom a nm² of each of its foreign elements, even if only in whole ligands, so a solid may be favoured within a window too. Of several, the one that gains most for each of its atoms is named, though another may be more stable. All four functionals put every checked deposition from a halide, a carbonyl or RuO4 too far uphill, by about half of its enthalpy's mean size, so a lack of growth, or etching, may be false even where they agree.", "doubt": "Any metal from the precursor by itself grows at this compound face's rates, though it would soon cover the face, so such growth may be false. The precursor's carbon has no sink in the model's main runs, so any that stays shuts the face, and limits the growth by assumption. A lack of deposition by the precursor alone, or a window's upper end, is therefore no sign that it's stable. In the other limit, if its carbon can also become graphite with no barrier, which may be too easy, the precursor alone first goes on depositing at 625 °C in rev-vdW-DF2. Only bare C atoms and chains become graphite, so any other fragments can jam the face, and delay that by over 100 K. In rev-vdW-DF2 at 400 °C a dose converts or removes nearly all of the main solid in the one layer within reach, so with a deeper reach it might go on.", "rev-vdW-DF2": {"outcomes": {"50 to 175 °C": "no growth of NiSi2", "200 to 225 °C": "self-limited growth, off the film's composition", "250 to 275 °C": "self-limited growth, off the film's composition, with solid C favoured", "300 to 375 °C": "self-limited growth, off the film's composition", "400 °C": "self-limited growth, with solid SiC favoured; a dose converts or removes nearly all of the main solid within reach, so the amounts may depend on that assumed depth", "425 to 475 °C": "self-limited growth, with solid SiC favoured", "500 to 625 °C": "self-limited growth, with solid C favoured", "650 °C": "self-limited growth"}, "°C": [100, 150, 200, 250, 300, 350, 400], "Ni in a cycle": [0, 0.033, 0.24, 1.0, 3.1, 3.5, 3.5], "Si in a cycle": [0, 0.022, 0.12, 0.53, 1.8, 3.8, 5.2], "Ni from the precursor alone, with no sink for its carbon": [0, 0.012, 0, 0, 0, 0, 0], "Ni from the precursor alone, if its residues can form solids, and its carbon graphite, with no barrier": [0, 0.012, 0, 0, 0, 0, 0], "still_changing_in_the_last_cycle": "450 to 500 °C", "C left in broken ligands by its first dose": [10, 10, 17, 22, 20, 20, 20], "at_175_°C_where_the_cycles_give_no_growth": {"left_on_each_nm2": {"cyclo[CCHCHCHCH]*": 2.7, "Ni(cyclo[CCHCHCHCH])*": 0.83}, "most_limiting_step": "SiH4* → SiH3* + H*, in the dose and purge of SiH4. Its barrier on the bare face is 0.81 eV. Made ten times faster both ways, it raises the growth a few cycles later from 0.11 to 0.91, the most of 6 tried that pile up no residue. Over the last 20 of 200 more cycles the mean growth is 0.87 with that haste, and 0.1 without."}}, "r²SCAN+rVV10": {"outcomes": {"50 to 150 °C": "no growth of NiSi2", "175 to 300 °C": "self-limited growth, off the film's composition", "325 to 450 °C": "self-limited growth", "475 to 500 °C": "self-limited growth, with solid SiC favoured", "525 °C": "no growth of NiSi2, with solid SiC favoured", "550 to 575 °C": "no growth of NiSi2, with solid C favoured", "600 to 650 °C": "self-limited growth, with solid C favoured"}, "°C": [100, 150, 200, 250, 300, 350, 400], "Ni in a cycle": [0.013, 0.14, 0.72, 2.7, 3.5, 3.1, 3.0], "Si in a cycle": [0.013, 0.077, 0.36, 1.5, 3.9, 6.3, 6.0], "Ni from the precursor alone, with no sink for its carbon": [0.0063, 0, 0, 0, 0, 0, 0], "Ni from the precursor alone, if its residues can form solids, and its carbon graphite, with no barrier": [0.0063, 0, 0, 0, 0, 0, 0], "still_changing_in_the_last_cycle": "125 and 500 to 550 °C", "earlier_cycles_that_did_grow_where_the_last_doesn't,_if_ten_or_more": {"150 °C": 24}, "C left in broken ligands by its first dose": [7.2, 9.8, 16, 16, 16, 16, 15], "at_150_°C_where_the_cycles_give_no_growth": {"left_on_each_nm2": {"cyclo[CCHCHCHCH]*": 1.9, "Ni(cyclo[CCHCHCHCH])*": 1.3, "H*": 0.96}, "most_limiting_step": "SiH4* → SiH3* + H*, in the dose and purge of SiH4. Its barrier on the bare face is 0.76 eV. Made ten times faster both ways, it raises the growth a few cycles later from 0.14 to 0.88, the most of 6 tried that pile up no residue. Over the last 20 of 200 more cycles the mean growth is 0.96 with that haste, and 0.14 without."}}, "optB88-vdW": {"outcomes": {"50 to 200 °C": "no growth of NiSi2", "225 to 325 °C": "self-limited growth, off the film's composition, with solid C favoured", "350 to 400 °C": "self-limited growth, off the film's composition, with solid SiC favoured", "425 to 550 °C": "self-limited growth, with solid SiC favoured", "575 to 625 °C": "self-limited growth, with solid C favoured", "650 °C": "self-limited growth"}, "°C": [100, 150, 200, 250, 300, 350, 400], "Ni in a cycle": [0, 0.0092, 0.14, 0.53, 2.0, 3.1, 2.6], "Si in a cycle": [0, 0.0074, 0.069, 0.31, 1.1, 3.1, 2.8], "Ni from the precursor alone, with no sink for its carbon": [0, 0, 0, 0, 0, 0, 0], "Ni from the precursor alone, if its residues can form solids, and its carbon graphite, with no barrier": [0, 0, 0, 0, 0, 0, 0], "still_changing_in_the_last_cycle": "175 and 400 to 475 °C", "C left in broken ligands by its first dose": [10, 10, 11, 18, 20, 20, 20], "at_200_°C_where_the_cycles_give_no_growth": {"left_on_each_nm2": {"cyclo[CCHCHCHCH]*": 2.8, "Ni(cyclo[CCHCHCHCH])*": 0.77}, "most_limiting_step": "SiH4* → SiH3* + H*, in the dose and purge of SiH4. Its barrier on the bare face is 0.89 eV. Made ten times faster both ways, it raises the growth a few cycles later from 0.14 to 1.1, the most of 6 tried that pile up no residue. Over the last 20 of 200 more cycles the mean growth is 0.98 with that haste, and 0.13 without."}}, "RPBE": {"outcomes": {"50 to 650 °C": "no growth of NiSi2"}, "°C": [100, 150, 200, 250, 300, 350, 400], "Ni in a cycle": [0, 0, 0, 0, 0, 0, 0], "Si in a cycle": [0, 0, 0, 0, 0, 0, 0], "Ni from the precursor alone, with no sink for its carbon": [0, 0, 0, 0, 0, 0, 0], "Ni from the precursor alone, if its residues can form solids, and its carbon graphite, with no barrier": [0, 0, 0, 0, 0, 0, 0], "still_changing_in_the_last_cycle": "525 °C", "C left in broken ligands by its first dose": [0, 0, 0, 0, 0, 0, 0], "at_400_°C_where_the_cycles_give_no_growth": {"left_on_each_nm2": {"Si*": 1.5}, "most_limiting_step": "NiCp2* → Ni(Cp)* + (Cp)*, in the dose and purge of NiCp2. Its barrier on the bare face is 0.68 eV. Made ten times faster both ways, it raises the growth a few cycles later from 1.8e-05 to 0.00017, the most of 12 tried that pile up no residue. Over the last 20 of 200 more cycles the mean growth is 0.00017 with that haste, and 1.8e-05 without."}}, "rev-vdW-DF2, if every adsorbate crowds every other": {"50 to 225 °C": "no growth of NiSi2", "250 °C": "no growth of NiSi2, with solid SiC favoured", "275 to 525 °C": "no growth of NiSi2, with solid C favoured", "550 to 625 °C": "no growth of NiSi2", "650 °C": "no growth of NiSi2; the precursor by itself deposits more if its residues can form Ni3C (which is unstable to its elements at 300 °C, and so stands for an impure film)"}}, "one_simulated_cycle": {"about": "Cycle 100 of rev-vdW-DF2's simulation at 300 °C, on each nm². Only the largest amounts are given.", "doses": [{"dose": "NiCp2", "gases_given_off_less_taken_up": {"CpH(g)": 3.1, "NiCp2(g)": -3.1}, "left_after_its_purge": {"Ni(cyclo[CCHCHCHCH])*": 1.6, "cyclo[CCHCHCHCH]*": 1.5}, "change_in_solids": {"Ni2Si(s)": 1.8, "NiSi(s)": -1.1, "Ni3Si2(s)": -0.32}}, {"dose": "SiH4", "gases_given_off_less_taken_up": {"CpH(g)": 3.1, "SiH4(g)": -1.8, "H2(g)": 0.51}, "left_after_its_purge": {}, "change_in_solids": {"NiSi(s)": 1.5, "Ni2Si(s)": -0.61, "Ni3Si2(s)": 0.46}}]}, "simulated_window_up_to_400_°C": {"rev-vdW-DF2": "none", "r²SCAN+rVV10": "325 to 400 °C", "optB88-vdW": "none", "RPBE": "none", "agreement": "The functionals disagree on whether there is one.", "rev-vdW-DF2, if every adsorbate crowds every other": "none", "what the precursor's own deposition leaves of each window if its carbon can also become graphite with no barrier": {"r²SCAN+rVV10": "325 to 400 °C"}, "self-limited growth, without the window's other conditions": {"rev-vdW-DF2": "200 to 400 °C", "r²SCAN+rVV10": "175 to 400 °C", "optB88-vdW": "225 to 400 °C", "RPBE": "none"}}}